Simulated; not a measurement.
{"material": "amorphous Si₆₅B₂₆Al₉ oxide", "family": "silicate glasses and oxynitrides", "design": {"base": "Si", "second": "B", "second_percent": 26, "third": "Al", "third_percent": 9, "fourth": null, "fourth_percent": 0, "nitrogen": 0}, "nominal_atomic_percent": {"Al": 3.19, "B": 9.2, "O": 64.6, "Si": 23.01}, "method": "One cell of this glass, which learned potentials quenched from the melt and DFT then relaxed. One cell's values scatter about the glass's. Springs kept the hot anions from pairing. So fast a quench leaves more disorder than a real glass has, and the composition may really crystallise or unmix. VASP then calculated the cells in r²SCAN+rVV10 at one k-point, without spin. A cell counts as relaxed if no force is over 0.15 eV/Å. A learned potential proposes how the ions follow a strain or a field, and directions in which it slides are pinned. That can leave one cell's modulus a fifth too high. The moduli are Voigt's averages, an upper bound. Neighbours are counted within 1.32 times the cation's usual distance to its three nearest anions, and their means are over the cations. The mean bond length averages each kind of bond's median. The formation energy is from the elements' crystals and molecules, whose runs had their own cutoff and k-meshes, with no correction. The electrons' responses are plain r²SCAN's. The spectrum is of independent electrons on a finer mesh, with the empty bands raised by HSE06's shift. Tauc's line is fitted where α is 30,000 to 200,000 per cm, and no gap is given where it ends well below the cells' lowest transitions. The index is at 633 nm, from ε∞ in a finite field, with that spectrum's dispersion.", "check_against_measurements": {"summary": "Against measurements on dense films and bulk glasses of oxides and oxynitrides, this method's mean error, and its root-mean-square error in a change, were: density 1% low and 5% (45 cases); Young's modulus 18% low and 21% (29 cases); index 1% high and 3% (34 cases); dielectric constant κ 3% low and 37% (76 cases); Tauc gap 13% low and 23% (31 cases, and 1 with no value). Over amorphous materials of all sorts, they were 1% high and 2% for 50 bond lengths, and 1% high and 13% for 53 coordination numbers. No formation energy or thermal conductivity was compared.", "properties": {"density": {"bar": "met", "least_change_taken_as_resolved": "12%"}, "Young's modulus": {"bar": "missed, with an error in a change of 21% (23% among films), against a bar of 11% and 64% for predicting no change", "least_change_taken_as_resolved": "26%"}, "refractive index": {"bar": "missed, with an error in a change of 4.1% among films, against a bar of 3.5% and 19% for predicting no change", "least_change_taken_as_resolved": "7%"}, "dielectric constant κ": {"bar": "missed, with an error in a change of 37% (45% among films), against a bar of 15% and 90% for predicting no change", "least_change_taken_as_resolved": "57%"}, "Tauc gap": {"bar": "missed, with an error in a change of 23%, against a bar of 9% and 39% for predicting no change", "least_change_taken_as_resolved": "26%"}, "mean bond length": {"bar": "missed, with an error in a change of 2.7% among films, against a bar of 2% and 22% for predicting no change", "least_change_taken_as_resolved": "4%"}, "mean coordination number": {"bar": "missed, with an error in a change of 13% (15% among films), against a bar of 10% and 69% for predicting no change", "least_change_taken_as_resolved": "17%"}}}, "atoms_in_the_cell": {"Al": 3, "B": 9, "O": 62, "Si": 22}, "density_g_per_cm3": 2.225, "youngs_modulus_gpa": 52.146, "mean_coordination": 3.706, "mean_bond_length_angstrom": 1.579, "formation_energy_ev_per_atom": -2.854, "static_dielectric_constant": 4.034, "refractive_index": 1.484, "tauc_gap_ev": 7.541, "bulk_modulus_gpa": 35.641, "shear_modulus_gpa": 20.756, "electronic_dielectric_constant": 2.178, "hse06_gap_between_levels_at_gamma_ev": 6.116, "failures": [], "structure_from_the_learned_potential": {"cubic_cell_side_angstrom": 11.042, "positions_angstrom": {"Al": [[10.508, 10.267, 0.164], [4.459, 7.467, 0.259], [6.102, 3.874, 4.095]], "B": [[4.423, 2.314, 5.492], [10.946, 9.833, 2.882], [8.159, 4.027, 7.555], [7.262, 7.976, 3.474], [9.433, 6.298, 0.187], [10.966, 1.276, 3.394], [8.081, 2.6, 2.657], [6.268, 9.964, 2.524], [2.762, 5.033, 0.548]], "O": [[0.287, 1.846, 2.226], [10.653, 8.655, 3.536], [6.458, 11.001, 1.65], [3.182, 0.69, 7.719], [7.025, 3.608, 6.924], [6.132, 7.688, 0.757], [10.25, 7.231, 5.739], [3.518, 10.943, 10.223], [1.777, 7.647, 5.594], [7.087, 8.991, 9.721], [0.02, 9.115, 10.055], [8.768, 10.422, 0.469], [7.766, 3.467, 3.5], [7.117, 1.354, 10.597], [8.143, 4.15, 8.939], [2.604, 4.334, 1.718], [9.485, 0.816, 6.54], [10.777, 10.99, 3.63], [2.127, 1.935, 0.293], [2.647, 9.043, 3.514], [1.057, 0.469, 6.086], [5.029, 9.677, 2.955], [6.381, 3.888, 10.912], [8.394, 1.715, 1.805], [0.002, 4.545, 8.889], [3.987, 5.766, 0.739], [3.467, 8.582, 1.055], [0.732, 5.323, 6.516], [3.141, 9.952, 5.869], [0.29, 9.843, 1.62], [4.472, 7.255, 9.569], [5.713, 5.289, 5.05], [6.934, 6.327, 9.749], [7.628, 10.127, 7.508], [8.602, 5.186, 0.314], [9.286, 4.345, 6.889], [7.351, 9.253, 2.971], [6.107, 7.277, 3.427], [10.424, 9.743, 7.666], [5.275, 5.153, 8.095], [4.37, 3.127, 6.62], [10.73, 2.091, 4.49], [0.621, 7.494, 7.979], [2.129, 9.52, 8.486], [4.976, 9.928, 8.327], [5.274, 4.111, 2.56], [0.039, 3.483, 0.248], [3.782, 6.096, 3.422], [5.503, 2.599, 8.874], [10.741, 6.114, 11.023], [0.251, 2.746, 6.971], [4.326, 7.714, 5.312], [5.475, 2.38, 4.675], [6.232, 7.732, 7.644], [8.37, 7.403, 4.005], [10.845, 0.889, 10.79], [8.986, 9.503, 5.45], [3.363, 1.488, 5.234], [8.822, 7.526, 0.157], [2.01, 5.113, 10.504], [4.664, 1.942, 0.319], [3.228, 0.081, 1.771]], "Si": [[9.142, 10.29, 6.844], [0.406, 4.764, 10.415], [6.455, 9.274, 8.235], [3.374, 0.938, 0.407], [0.619, 6.944, 6.457], [10.866, 1.514, 6.009], [7.513, 4.794, 10.252], [9.6, 8.234, 4.667], [5.579, 6.623, 8.632], [2.965, 8.584, 5.043], [5.882, 2.394, 10.429], [10.873, 4.251, 7.314], [0.553, 9.014, 8.58], [5.527, 3.612, 7.604], [5.027, 6.586, 4.396], [2.658, 0.414, 6.209], [7.296, 7.789, 10.742], [4.009, 4.991, 2.294], [3.446, 10.463, 8.693], [3.546, 9.607, 2.279], [7.718, 0.49, 0.792], [0.54, 1.976, 0.63]]}}, "structure_relaxed_by_dft": {"cubic_cell_side_angstrom": 11.01, "positions_angstrom": {"Al": [[10.437, 10.241, 0.161], [4.419, 7.47, 0.252], [6.153, 3.874, 4.107]], "B": [[4.413, 2.315, 5.45], [10.941, 9.792, 2.864], [8.138, 4.014, 7.535], [7.215, 7.926, 3.447], [9.405, 6.3, 0.205], [10.99, 1.266, 3.392], [8.094, 2.558, 2.711], [6.205, 9.914, 2.512], [2.801, 4.983, 0.542]], "O": [[0.301, 1.841, 2.214], [10.598, 8.608, 3.485], [6.386, 10.955, 1.636], [3.19, 0.706, 7.7], [7.007, 3.578, 6.903], [6.081, 7.75, 0.749], [10.218, 7.213, 5.72], [3.55, 10.895, 10.198], [1.777, 7.633, 5.6], [7.08, 8.985, 9.668], [10.995, 9.103, 10.017], [8.702, 10.356, 0.492], [7.821, 3.432, 3.562], [7.084, 1.357, 10.582], [8.105, 4.173, 8.912], [2.706, 4.212, 1.676], [9.457, 0.835, 6.506], [10.831, 10.942, 3.64], [2.074, 1.889, 0.214], [2.589, 9.028, 3.513], [1.063, 0.451, 6.09], [4.966, 9.626, 2.95], [6.353, 3.887, 10.882], [8.345, 1.669, 1.846], [0.001, 4.557, 8.874], [4.005, 5.764, 0.753], [3.399, 8.558, 1.046], [0.743, 5.302, 6.491], [3.163, 9.926, 5.859], [0.299, 9.831, 1.592], [4.439, 7.249, 9.533], [5.731, 5.276, 5.068], [6.897, 6.335, 9.746], [7.6, 10.113, 7.454], [8.58, 5.181, 0.324], [9.273, 4.312, 6.87], [7.295, 9.212, 2.962], [6.067, 7.208, 3.364], [10.387, 9.714, 7.615], [5.261, 5.137, 8.085], [4.351, 3.126, 6.584], [10.744, 2.086, 4.483], [0.607, 7.467, 7.967], [2.109, 9.51, 8.46], [4.957, 9.889, 8.28], [5.391, 4.131, 2.536], [0.035, 3.5, 0.267], [3.766, 5.996, 3.432], [5.474, 2.582, 8.848], [10.719, 6.124, 11.005], [0.283, 2.73, 6.982], [4.32, 7.691, 5.267], [5.469, 2.386, 4.634], [6.226, 7.7, 7.608], [8.318, 7.361, 4.0], [10.705, 0.913, 10.763], [8.962, 9.488, 5.398], [3.351, 1.483, 5.196], [8.782, 7.524, 0.19], [2.022, 5.104, 10.488], [4.619, 1.964, 0.328], [3.184, 0.097, 1.77]], "Si": [[9.11, 10.274, 6.795], [0.414, 4.776, 10.397], [6.439, 9.25, 8.184], [3.346, 0.936, 0.397], [0.615, 6.921, 6.444], [10.857, 1.513, 6.008], [7.485, 4.802, 10.233], [9.56, 8.197, 4.635], [5.557, 6.611, 8.609], [2.956, 8.565, 5.031], [5.846, 2.397, 10.406], [10.855, 4.237, 7.304], [0.537, 8.995, 8.549], [5.504, 3.598, 7.578], [5.012, 6.537, 4.379], [2.665, 0.417, 6.191], [7.268, 7.808, 10.724], [4.071, 4.933, 2.275], [3.441, 10.435, 8.664], [3.482, 9.584, 2.27], [7.666, 0.476, 0.806], [0.503, 1.975, 0.61]]}}, "run_times": ["melt and quench on the learned potential PET-MAD-S 1.6, 3 runs (96 to 99 atoms): 4,302 to 4,631 s each on 4 vCPUs (AMD EPYC).", "r²SCAN+rVV10 relaxation in VASP, 6 runs (96 to 104 atoms): 193 to 416 s each on 16 vCPUs (AMD EPYC, Intel Xeon).", "r²SCAN response to a field in VASP, 3 runs (96 to 99 atoms): 882 to 1,678 s each on 16 vCPUs (AMD EPYC, Intel Xeon).", "r²SCAN response to a field in VASP (again, by damped steps, as the Born charges had missed their sum rule), 2 runs (99 atoms): 2,068 to 2,974 s each on 16 vCPUs (AMD EPYC).", "r²SCAN+rVV10 force constants in VASP, 3 runs (96 to 99 atoms): 407 to 642 s each on 16 vCPUs (AMD EPYC, Intel Xeon).", "r²SCAN+rVV10 elastic constants in VASP, 5 runs (96 to 104 atoms): 590 to 796 s each on 16 vCPUs (AMD EPYC, Intel Xeon).", "HSE06 levels in VASP, 3 runs (96 to 99 atoms): 115 to 155 s each on 16 vCPUs (AMD EPYC, Intel Xeon).", "r²SCAN optical spectrum in VASP, 3 runs (96 to 99 atoms): 369 to 437 s each on 16 vCPUs (Intel Xeon).", "melt and quench on the learned potential PET-MAD-S 1.6 (with VASP's single points, to correct its pressure), 3 runs (99 to 104 atoms): 7,311 to 9,169 s each on 4 vCPUs (AMD EPYC)."]}